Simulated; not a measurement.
{"formula": "KAsSe2", "space_group": "Cc", "property": "orbital make-up of the electronic states", "method": {"name": "r²SCAN+rVV10, with Löwdin's projections of the states", "program": "our DFT code", "known_error": "In our tests on 61 crystals, our DFT code and VASP agreed within 0.05 eV on a centre and 1 point on a share nine times in ten, but another choice of orbitals often changes a share by 10 to 60% of itself, and typically moves a centre by 0.1 eV, or by 0.3 for an early metal's d and 0.7 for a metal's p."}, "notes": ["Our DFT code projects the states on free atoms' orbitals, made orthogonal by Löwdin's method, and our own script averages over energy, so counts and shares are approximate.", "A shell's centre is the mean energy of the middle 80% of its filled states, over all its element's atoms, and its marks are the means around their 10% and 90% points. Its count includes its share of the bonds, so a formally empty shell has one too.", "Energies are from the valence-band top, and states are counted down to −17 eV. A shell may have gaps between its marks, so its centre is a mean and needn't be a level. Weight in a distant band can pull a mark far out, and the centre too.", "The shares of the highest filled and the lowest empty state are means over any states that are degenerate with them. Those within 0.3 eV can differ, since a flatter band nearby can outweigh that state.", "The rest of the states lies in shells that aren't named, such as most elements' outer s, or in no orbital, as between the atoms. Most metals' empty p shells aren't projected on, so their neighbours' counts and shares take in part of that weight.", "These states are calculated without spin–orbit coupling, which would split Se 4p.", "The remaining notes are on the crystal's structure and ground state.", "The gap in r²SCAN+rVV10 is typically 20 to 30% too narrow, by our tests."], "structure": {"cell": {"a": 7.725, "b": 10.443, "c": 12.548, "beta": 106.95}, "sites": [["K", "4a", 0, 0.0304, 0], ["K", "4a", 0.205, 0.2778, 0.7652], ["As", "4a", 0.1005, 0.4086, 0.092], ["As", "4a", 0.2771, 0.1775, 0.3233], ["Se", "4a", 0.0565, 0.0242, 0.2613], ["Se", "4a", 0.106, 0.3786, 0.2885], ["Se", "4a", 0.3022, 0.2615, 0.0567], ["Se", "4a", 0.3045, 0.1973, 0.5234]], "relaxed_in": "r²SCAN+rVV10", "starting_structure": "a measured one from the Crystallography Open Database"}, "values": {"filled_shells": {"K 3p": {"electrons_per_atom": 6.0, "centre_eV": -13.01, "lower_mark_eV": -13.3, "upper_mark_eV": -12.5}, "As 4s": {"electrons_per_atom": 1.8, "centre_eV": -10.34, "lower_mark_eV": -14.4, "upper_mark_eV": -4.0}, "As 4p": {"electrons_per_atom": 2.9, "centre_eV": null, "lower_mark_eV": null, "upper_mark_eV": -1.2}, "Se 4p": {"electrons_per_atom": 4.6, "centre_eV": -1.77, "lower_mark_eV": -5.0, "upper_mark_eV": -0.2}}, "shares_within_0.3_eV_of_the_valence_band_top_percent": {"Se 4p": 88, "As 4p": 6, "As 4s": 3, "the rest": 3}, "shares_within_0.3_eV_of_the_conduction_band_bottom_percent": {"As 4p": 42, "Se 4p": 39, "As 4s": 6, "the rest": 14}, "shares_of_the_highest_filled_state_percent": {"Se 4p": 86, "As 4p": 8, "As 4s": 3, "the rest": 3}, "shares_of_the_lowest_empty_state_percent": {"As 4p": 42, "Se 4p": 37, "As 4s": 6, "the rest": 15}}, "ground_state": {"method": "r²SCAN+rVV10", "program": "our DFT code", "energy_above_hull_meV_per_atom": 0, "magnetic_order": "none"}, "notes_on_the_results": {"notes": ["Part of As 4p lies far down, among the s bands, which pull its lower mark down to −10.2 eV, and can pull its centre too, which comes out at −3.63 eV, so neither is given as a value.", "The highest energy at which K 3p holds most of the states is −12.48 eV, with no empty range between that and the next filled states."]}, "run_times": {"this_property": ["Our DFT code, r²SCAN+rVV10 single point with density of states (16 atoms, 48 k-points, 405-point k-mesh for the density of states): 98 s on 16 vCPUs (AMD EPYC)."]}}